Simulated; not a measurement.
{"formula": "Cu2MgSiTeSe3", "space_group": "Cm", "property": "point defect", "of": {"defect": "Si vacancy"}, "method": {"name": "r²SCAN supercell at one k-point, searched from several starting structures in PBEsol, corrected for its size, and set against HSE06's band edges", "program": "VASP 6.6.1, with our DFT code for the band edges and the permittivity, and pydefect 0.10.1 for the correction"}, "notes": ["Charges from +2 to −4 were calculated, in a supercell of 48 atoms whose images lie 10.7 Å apart. There, at one mean-value k-point, away from Γ, VASP relaxed 48 defect structures with PBEsol, and then, with r²SCAN, the best at each charge that the defect held. A relaxation stops, often at its first step in the second functional, once it is predicted to gain under 4 meV more in the first or 8 meV in the second, and that gain is counted. One that runs out of steps may have up to 50 meV left. The size correction (after Kumagai and Oba) uses a static permittivity of 9.5 to 10.0 by axis.", "The remaining notes are on the crystal's structure and ground state.", "r²SCAN puts Cu's and Ag's filled d levels too high, so such a compound's gap is typically 0.6 to 1.1 eV too narrow, and can close."], "caution": "Some of these results are doubtful; see the notes after them.", "structure": {"cell": {"a": 8.221, "b": 8.182, "c": 6.846, "beta": 125.95}, "sites": [["Cu", "4b", 0, 0.2374, 0], ["Mg", "2a", 0.4959, 0, 0.4671], ["Si", "2a", 0.9797, 0, 0.4823], ["Te", "2a", 0.3571, 0, 0.7535], ["Se", "2a", 0.885, 0, 0.7397], ["Se", "4b", 0.3611, 0.2746, 0.2292]], "relaxed_in": "r²SCAN", "starting_structure": "a calculated one from the Open Quantum Materials Database"}, "values": {"host_band_gap_eV": 1.78, "stable_charges": null, "transition_levels": [{"charges": "+2/0", "above_valence_band_eV": null, "below_conduction_band_eV": null}, {"charges": "0/-1", "above_valence_band_eV": null, "below_conduction_band_eV": null}, {"charges": "-1/-2", "above_valence_band_eV": null, "below_conduction_band_eV": null}, {"charges": "-2/-3", "above_valence_band_eV": null, "below_conduction_band_eV": null}], "formation_energy_with_fermi_level_at_valence_band_top_eV": {"+2": 1.79, "+1": 2.41, "0": null, "-1": null, "-2": null, "-3": 6.08, "-4": 8.23}, "formation_energy_with_fermi_level_in_mid_gap_eV": null, "growth_for_these_energies": {"favours_the_defect": "most", "chemical_potentials_from_elements_at_0_K_eV": {"Si": -0.33}, "in_equilibrium_with": ["the phases into which the crystal would decompose, in its place", "solid Cu₄Si from our own calculations", "solid Cu₃SiSe₄ from OQMD", "solid SiSe₂ (structure by analogy)"]}, "unpaired_electrons": {"+2": 0, "0": 0, "-1": 1, "-2": 2, "-3": 1}}, "ground_state": {"method": "r²SCAN", "program": "our DFT code", "energy_above_hull_meV_per_atom": 49, "magnetic_order": "none"}, "notes_on_the_results": {"notes": ["Aligned by the mean electrostatic potential, HSE06's valence-band top lies 0.58 eV below r²SCAN's, and its conduction-band bottom 0.08 eV above r²SCAN's, whose gap is 1.12 eV with the supercell's settings. These values leave out spin–orbit coupling, which narrows the ground state's gap by 0.04 eV. Unless it is said below, a deep level stays put while those edges move, so its depth changes by that edge's shift.", "It isn't clear whether one of its orbitals shifts with a band edge from r²SCAN to HSE06, which leaves its formation energy and its level (−2/−3) unsettled.", "At a charge of −3, with one unpaired electron, its 3 nearest Se (at first 2.31 Å away) move by under 0.05 Å on average, and its nearest Te (at first 2.51 Å away) moves about 0.15 Å inwards. At a charge of −2, with two unpaired electrons and 41% of the atoms' spin on one Te, two Se and one Cu, its 3 nearest Se (at first 2.31 Å away) move by under 0.05 Å on average, and its nearest Te (at first 2.51 Å away) moves about 0.15 Å inwards. At a charge of −1, with one unpaired electron and 52% of the atoms' spin on two Se and two Cu, its 3 nearest Se (at first 2.31 Å away) move by up to 0.1 Å outwards and 0.6 Å inwards, and its nearest Te (at first 2.51 Å away) moves about 0.3 Å inwards, and one Se and one Te have formed a bond of 2.80 Å. At a charge of +2, one Te atom nearby moves 2.2 Å, into the empty site, and then has 3 Se at 2.61 to 2.66 Å.", "At a charge of 0 it or the atoms near it can rearrange, but the best such structure that was found misses being stable by 0.55 eV where it comes nearest: one Se atom nearby moves 1.5 Å towards the site, and then has 1 Se at 2.55 Å, 1 Te at 2.67 Å and 1 Mg at 2.77 Å.", "These energies put the crystal 49 meV per atom above its competing phases of other formulas, so it is taken as level with them, which narrows the chemical potentials' range or fixes them.", "The following capture's numbers are only for information, and aren't settled, since the energy of one of its two charges isn't. At a charge of −1 the defect can capture an electron from the conduction-band bottom, which frees 1.00 eV. The atoms then move, by 11.4 amu^½ Å in mass-weighted distance, and give 1.17 eV to phonons, which is more than that, so it gives off no light. Of that relaxation, 0.03 eV is the correction for the cell's size, mostly for the ions' polarisation beyond it. The motion and its forces are only those within the cell. By the forces that set off that motion, the phonons' mean energy is 11 meV, and so the Huang–Rhys factor is 103. The two states' parabolas cross 0.01 eV up, which is the classical barrier to capture without light. Any error in HSE06's gap passes into these energies.", "At a charge of +2 and 0 at least one starting structure didn't settle, or rearranged the whole cell, and is left out. At a charge of −2 or above, the vacancy's holes can bond the anions around it in many ways. So further starting structures brought those anions together, or moved one towards the empty site. The most promising new structures, if any, were also relaxed in r²SCAN, and count where it finds them clearly lower. A still lower one isn't ruled out.", "The closed shell at a charge of 0 came out unstable beside a stable open one, from whose structure it wasn't started. So a lower form or spin of it may have been missed, and its energy and levels aren't settled. That charge may be the lowest in mid-gap, so the energy there isn't settled. The closed shell at a charge of −4 didn't come out stable, but may be, since in r²SCAN the size correction and the valence-band top's move to HSE06's come to over two thirds of its level's height.", "These numbers aren't settled, and are only for information. The charges that came out stable are +2, −1, −2 and −3. With the Fermi level at the valence-band top, the formation energy came out at 3.56 eV at a charge of 0, 3.62 eV at −1 and 4.40 eV at −2. Counted from the valence-band top, the runs put the level (+2/−1) at 0.61 eV, the level (−1/−2) at 0.77 eV and the level (−2/−3) at 1.69 eV. In mid-gap the formation energy came out at 2.62 eV.", "The size correction reaches 3.9 eV, so the energy at a charge of −3 and −4 is less sure. Each charge's spin was chosen at a k-point that splits degenerate levels, and in PBEsol unless another came close there, so a higher one may be the true one. At a charge of +2 it has in effect become Te on Si's site beside a vacancy of Te. No barrier to that change was calculated, so a plain vacancy may persist, with other levels. Only the nearest neighbours are listed, so longer bonds may be left out."], "on_the_method": {"known_error": "This sort of defect wasn't checked systematically, but donors' levels deeper than 0.1 eV were 0.4 eV from measured ones on average, and anion vacancies' 0.6 eV; formation energies were 0.5 eV off for Schottky and Frenkel pairs, nearly all in halides, and a like calculation of neutral oxygen vacancies was 0.8 eV off."}}, "run_times": {"this_property": ["Our DFT code, r²SCAN single point (8 atoms, 60 k-points): 10 s on 4 vCPUs (AMD EPYC).", "Our DFT code, HSE06 single point with band energies (8 atoms, 75 k-points, bands at 4 k-points): 1.7 min on 16 vCPUs (AMD EPYC).", "Our DFT code, r²SCAN single point with band energies (8 atoms, 5×5×5 k-mesh, bands at 4 k-points): 16 s on 4 vCPUs (AMD EPYC).", "Our DFT code, r²SCAN DFPT Γ-point phonons, permittivity and Born charges with their ground state (8 atoms, 128 k-points, 432-point k-mesh for the density and further k-points of its own for the field's response): 2.3 min on 16 vCPUs (AMD EPYC).", "pydefect, finite-size charge corrections, 49 runs: 2 to 5 s each on 4 vCPUs, summing to 1.9 min.", "Its runs, timed or not, include those on the perfect crystal, and any on an element, but not those behind its hull of competing phases."]}}